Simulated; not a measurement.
{"material": "amorphous Ge₃₃As₈Te₅₉", "family": "infrared chalcogenide glasses", "design": {"base": "Te", "second": "As", "second_percent": 8, "third": "Ge", "third_percent": 33, "fourth": null, "fourth_percent": 0}, "nominal_atomic_percent": {"As": 8.0, "Ge": 33.0, "Te": 59.0}, "method": "One cell of this glass, which learned potentials quenched from the melt and DFT then relaxed. One cell's values scatter about the glass's. The melts were cooled under a load, which was chosen to bring six trial glasses near their measured densities. So fast a quench leaves more disorder than a real glass has, and the composition may really crystallise or unmix. VASP then calculated the cells in r²SCAN+rVV10 at one k-point, without spin. A cell counts as relaxed if no force is over 0.15 eV/Å. A learned potential proposes how the ions follow a strain or a field, and directions in which it slides are pinned. That can leave one cell's modulus a fifth too high. The moduli are Voigt's averages, an upper bound. Neighbours are counted within 0.4 Å of the sum of their covalent radii but not across four-membered rings, and their means are over the atoms. The mean bond length averages each kind of bond's median. The formation energy is from the elements' crystals and molecules, whose runs had their own cutoff and k-meshes, with no correction. The electrons' responses are plain r²SCAN's. The spectrum is of independent electrons on a finer mesh, with the empty bands raised by HSE06's shift. Tauc's line is fitted where α is 100,000 to 400,000 per cm. The index is at 1550 nm, from that spectrum alone. The index leaves out the defects' absorption, below the Tauc gap or under 0.25 eV in r²SCAN. A nearly gapless cell's index can be a fifth from the others'.", "check_against_measurements": {"summary": "Against measurements on chalcogenide films and glasses, this method's mean error, and its root-mean-square error in a change, were: density 3% low and 4% (32 cases, and 1 with no value); Young's modulus 14% low and 20% (32 cases); index 7% high and 11% (18 cases); dielectric constant κ 4% high and 24% (8 cases, and 2 with no value); Tauc gap 22% low and 29% (27 cases). Over amorphous materials of all sorts, they were 1% high and 2% for 50 bond lengths, and 1% high and 13% for 53 coordination numbers. Between like materials the Tauc gap did no better than predicting no change. There were too few cases to judge dielectric constant κ. No formation energy or thermal conductivity was compared.", "properties": {"density": {"bar": "met", "least_change_taken_as_resolved": "10%"}, "Young's modulus": {"bar": "missed, with an error in a change of 20%, against a bar of 13% and 44% for predicting no change", "least_change_taken_as_resolved": "22%"}, "refractive index": {"bar": "missed, with an error in a change of 11%, against a bar of 3.5% and 22% for predicting no change", "least_change_taken_as_resolved": "13%"}, "mean bond length": {"bar": "missed, with an error in a change of 2.7% among films, against a bar of 2% and 22% for predicting no change", "least_change_taken_as_resolved": "4%"}, "mean coordination number": {"bar": "missed, with an error in a change of 13% (15% among films), against a bar of 10% and 69% for predicting no change", "least_change_taken_as_resolved": "17%"}}, "failed": {"Tauc gap, between like materials": "an error in a change of 29%, against a bar of 9% and 24% for predicting no change"}}, "atoms_in_the_cell": {"As": 8, "Ge": 33, "Te": 59}, "density_g_per_cm3": 5.329, "youngs_modulus_gpa": 24.625, "mean_coordination": 2.78, "mean_bond_length_angstrom": 2.644, "formation_energy_ev_per_atom": 0.056, "static_dielectric_constant": 22.321, "refractive_index": 4.389, "tauc_gap_ev": 0.533, "bulk_modulus_gpa": 18.579, "shear_modulus_gpa": 9.626, "electronic_dielectric_constant": 14.724, "hse06_gap_between_levels_at_gamma_ev": 0.803, "failures": [], "structure_from_the_learned_potential": {"cubic_cell_side_angstrom": 14.754, "positions_angstrom": {"As": [[9.366, 5.14, 5.654], [1.453, 14.094, 10.254], [9.129, 9.168, 5.001], [12.597, 11.329, 3.031], [3.241, 5.147, 8.416], [5.726, 11.406, 5.695], [10.343, 10.698, 2.321], [8.244, 5.14, 14.032]], "Ge": [[5.129, 13.258, 10.165], [2.424, 4.312, 0.342], [8.797, 3.766, 9.654], [7.02, 14.273, 1.157], [1.051, 9.293, 5.545], [7.477, 3.422, 0.893], [10.179, 3.402, 4.082], [1.775, 12.68, 4.347], [12.477, 4.086, 3.548], [8.183, 11.485, 5.286], [4.884, 5.695, 1.227], [8.066, 6.093, 3.791], [0.275, 1.913, 2.952], [5.285, 13.882, 6.109], [1.817, 7.833, 1.682], [2.045, 7.188, 7.818], [11.623, 1.695, 7.986], [2.209, 12.851, 8.171], [7.908, 12.229, 13.235], [4.114, 7.94, 10.531], [7.593, 1.272, 12.454], [13.745, 11.517, 9.866], [0.556, 2.695, 11.572], [12.494, 12.119, 13.243], [0.213, 14.181, 3.024], [11.56, 13.253, 5.868], [6.638, 5.2, 12.106], [4.834, 8.293, 13.775], [10.672, 9.655, 10.761], [12.69, 4.446, 10.625], [1.689, 5.024, 4.304], [11.069, 10.633, 14.726], [8.043, 1.111, 6.93]], "Te": [[5.659, 12.351, 14.437], [6.24, 3.066, 10.612], [3.48, 8.804, 6.347], [3.696, 13.285, 2.499], [12.937, 8.43, 12.177], [9.514, 3.156, 12.842], [5.454, 0.468, 8.444], [0.25, 11.438, 7.079], [2.674, 9.431, 14.566], [1.809, 1.805, 9.463], [0.795, 13.304, 0.631], [1.605, 8.512, 10.031], [9.005, 9.836, 13.334], [7.959, 6.82, 10.528], [5.805, 1.781, 14.515], [2.698, 14.546, 6.129], [10.454, 1.318, 5.595], [12.153, 10.538, 5.493], [11.238, 12.368, 10.961], [0.391, 5.225, 11.043], [9.329, 14.107, 14.311], [9.219, 12.555, 7.427], [6.613, 0.61, 4.518], [6.632, 7.797, 0.754], [12.362, 14.007, 3.208], [14.218, 3.026, 5.214], [9.512, 8.23, 7.391], [12.149, 6.69, 3.727], [13.316, 14.452, 7.636], [11.092, 6.176, 11.785], [5.081, 10.978, 3.172], [8.94, 12.811, 3.144], [12.536, 8.521, 0.297], [5.414, 9.837, 11.772], [9.926, 6.584, 1.967], [8.205, 10.187, 8.932], [1.563, 2.052, 13.876], [13.352, 14.435, 14.048], [6.696, 8.142, 4.604], [9.658, 1.084, 9.567], [2.73, 2.8, 2.629], [12.93, 9.06, 9.121], [9.462, 2.08, 1.91], [3.528, 4.03, 6.12], [12.79, 1.985, 11.532], [13.239, 2.934, 1.311], [7.654, 12.911, 10.711], [6.268, 4.251, 3.106], [5.496, 6.757, 8.641], [14.712, 6.962, 6.218], [0.681, 9.76, 3.018], [14.68, 10.916, 12.485], [4.253, 11.318, 8.707], [3.66, 6.924, 3.261], [12.123, 4.275, 8.05], [7.51, 3.894, 7.044], [3.416, 13.777, 12.009], [4.097, 6.033, 12.475], [0.282, 5.807, 1.078]]}}, "structure_relaxed_by_dft": {"cubic_cell_side_angstrom": 14.858, "positions_angstrom": {"As": [[9.464, 5.158, 5.778], [1.322, 14.074, 10.261], [9.133, 9.265, 5.007], [12.692, 11.503, 2.851], [3.165, 5.096, 8.467], [5.804, 11.489, 5.857], [10.385, 10.833, 2.283], [8.437, 5.225, 14.115]], "Ge": [[5.061, 13.401, 10.198], [2.581, 4.304, 0.245], [8.902, 3.909, 9.675], [7.125, 14.499, 1.13], [1.129, 9.257, 5.561], [7.58, 3.585, 0.939], [10.255, 3.453, 4.143], [1.705, 12.702, 4.292], [12.559, 4.091, 3.549], [8.237, 11.6, 5.314], [4.985, 5.912, 1.275], [8.146, 6.156, 3.945], [0.296, 1.949, 2.891], [5.223, 13.969, 6.127], [1.946, 7.939, 1.666], [1.999, 7.181, 7.96], [11.639, 1.648, 7.891], [2.09, 12.77, 8.185], [7.886, 12.397, 13.26], [4.129, 7.895, 10.714], [7.657, 1.37, 12.607], [14.064, 11.395, 10.073], [0.543, 2.577, 11.653], [12.627, 12.155, 13.346], [0.241, 14.312, 2.971], [11.664, 13.356, 5.824], [6.753, 5.39, 12.272], [5.029, 8.521, 13.954], [10.838, 9.572, 10.82], [12.846, 4.348, 10.58], [1.697, 5.029, 4.26], [11.039, 10.76, 14.768], [7.985, 1.13, 6.982]], "Te": [[5.683, 12.628, 14.536], [6.419, 3.221, 10.772], [3.509, 8.775, 6.52], [3.77, 13.304, 2.615], [12.949, 8.291, 12.29], [9.653, 3.194, 13.062], [5.373, 0.488, 8.438], [0.14, 11.371, 6.949], [2.956, 9.724, 0.065], [1.854, 1.688, 9.569], [0.777, 13.312, 0.601], [1.626, 8.5, 10.23], [8.995, 10.008, 13.318], [7.984, 7.098, 10.833], [5.892, 1.94, 14.67], [2.61, 14.518, 6.158], [10.374, 1.266, 5.541], [12.239, 10.723, 5.343], [11.522, 12.304, 10.964], [0.451, 5.092, 11.01], [9.41, 14.194, 14.348], [9.432, 12.635, 7.426], [6.561, 0.683, 4.605], [6.741, 8.016, 0.955], [12.451, 14.139, 3.151], [14.291, 2.963, 5.181], [9.747, 8.492, 7.418], [12.226, 6.705, 3.788], [13.339, 14.489, 7.663], [11.142, 6.152, 11.457], [4.977, 10.947, 3.381], [8.962, 12.899, 3.131], [12.372, 8.55, 0.315], [5.357, 9.95, 11.795], [9.967, 6.814, 2.126], [8.339, 10.392, 8.91], [1.447, 2.039, 14.042], [13.518, 14.503, 14.09], [6.734, 8.166, 4.842], [9.736, 1.22, 9.61], [2.756, 2.853, 2.648], [13.175, 8.951, 9.304], [9.495, 2.147, 1.962], [3.532, 4.087, 6.093], [12.879, 1.829, 11.442], [13.392, 3.04, 1.277], [7.592, 13.141, 10.762], [6.307, 4.405, 3.126], [5.411, 6.607, 8.83], [14.789, 7.044, 6.327], [0.515, 9.661, 3.051], [14.784, 10.831, 12.733], [4.255, 11.396, 8.734], [3.649, 6.962, 3.366], [12.314, 4.165, 7.97], [7.578, 3.918, 7.126], [3.237, 13.683, 12.023], [4.169, 6.204, 12.831], [0.48, 5.976, 0.833]]}}, "run_times": ["melt and quench on a learned NEP in LAMMPS, and an anneal on PET-MAD-S 1.6, 6 runs (100 atoms): 670 to 1,300 s each on 4 vCPUs (AMD EPYC, Intel Xeon).", "r²SCAN+rVV10 relaxation in VASP, 6 runs (100 atoms): 627 to 1,464 s each on 16 vCPUs (AMD EPYC, Intel Xeon).", "r²SCAN response to a field in VASP, with no result: 92 s on 16 vCPUs (Intel Xeon).", "r²SCAN+rVV10 elastic constants in VASP, 6 runs (100 atoms): 783 to 1,809 s each on 16 vCPUs (AMD EPYC, Intel Xeon).", "HSE06 levels in VASP, 4 runs (100 atoms): 204 to 262 s each on 16 vCPUs (AMD EPYC, Intel Xeon).", "r²SCAN optical spectrum in VASP, 4 runs (100 atoms): 505 to 1,579 s each on 16 vCPUs (AMD EPYC, Intel Xeon).", "r²SCAN response to a field in VASP, 3 runs (100 atoms): 3,239 to 7,159 s each on 16 vCPUs (AMD EPYC).", "r²SCAN+rVV10 force constants in VASP, 3 runs (100 atoms): 536 to 663 s each on 16 vCPUs (AMD EPYC, Intel Xeon)."]}